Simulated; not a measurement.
{"formula": "La4GeTeSe2", "space_group": "P2/m", "property": "band gap", "method": {"name": "HSE06, without phonons or spin–orbit coupling, but for the values that name the coupling", "program": "dft", "known_error": "In our tests HSE06 closed several narrow gaps, of up to 0.3 eV, and an optical one of 0.75 eV. A zero can also be false where the real crystal has a lower symmetry."}, "notes": ["The calculation keeps the crystal's symmetry, so it could miss a gap that needs orbitals or charges to order, or atoms to pair."], "values": {"band_gap_eV": 0.0, "band_gap_with_spin_orbit_eV": 0.0}, "structure": {"cell": {"a": 7.582, "b": 4.397, "c": 7.705, "beta": 109.39}, "sites": [["La", "2m", 0.2574, 0, 0.7681], ["La", "2n", 0.2474, 0.5, 0.2364], ["Ge", "1a", 0, 0, 0], ["Te", "1f", 0, 0.5, 0.5], ["Se", "1e", 0.5, 0.5, 0], ["Se", "1g", 0.5, 0, 0.5]], "relaxed_in": "r²SCAN+rVV10", "starting_structure": "a calculated one from the Alexandria database"}, "ground_state": {"method": "r²SCAN+rVV10", "program": "dft", "energy_above_hull_meV_per_atom": 25, "band_gap_eV": 0.0, "band_gap_with_spin_orbit_eV": 0.0, "magnetic_order": "none"}, "notes_on_the_results": {"notes": ["When HSE06 is made self-consistent with spin–orbit coupling, there is still no gap."]}, "run_times": {"this_property": ["HSE06 single point with band energies (8 atoms, 54 k-points, bands at 8 k-points): 26 s on 16 vCPUs (AMD EPYC).", "r²SCAN+SOC single point with band energies (8 atoms, 120 k-points, with a search for the band edges over many further k-points): 26 s on 16 vCPUs (AMD EPYC).", "HSE06+SOC single point with band energies (8 atoms, 54 k-points, bands at 4 k-points): 3.1 min on 32 vCPUs (Intel Xeon).", "r²SCAN single point (8 atoms, 36 k-points): 9 s on 4 vCPUs (AMD EPYC).", "r²SCAN single point (8 atoms, 384 k-points): 15 s on 16 vCPUs (AMD EPYC).", "r²SCAN single point with band energies (8 atoms, 200 k-points, bands at 269 k-points): 15 s on 16 vCPUs (AMD EPYC).", "Together these used 2.0 vCPU-hours."]}}